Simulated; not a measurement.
{"formula": "Ca3MnBr8", "space_group": "R-3m", "property": "altermagnetism and spin splitting", "method": {"name": "r²SCAN+U+rVV10 (U = 1.7 eV on Mn)", "program": "dft", "known_error": "Its classing of a given order agreed with a second analysis for all 137 antiferromagnets in our tests, so it is as sure as the calculated order and structure."}, "notes": ["The remaining notes are on the crystal's structure and ground state.", "In our tests on five chlorides and bromides, the gap in r²SCAN with a U was up to 1.5 eV too narrow.", "r²SCAN+U+rVV10 can choose the wrong magnetic order, or give one to a crystal that really has none."], "values": {"is_altermagnet": false, "largest_spin_moment_within_a_sphere_μB": 4.59}, "structure": {"cell": {"a": 8.267, "c": 18.8}, "sites": [["Ca", "9d", 0.5, 0, 0.5], ["Mn", "3b", 0, 0, 0.5], ["Br", "6c", 0, 0, 0.2505], ["Br", "18h", 0.1577, 0.8423, 0.5818]], "relaxed_in": "r²SCAN+U+rVV10 (U = 1.7 eV on Mn)", "starting_structure": "a calculated one from the Alexandria database"}, "ground_state": {"method": "r²SCAN+U+rVV10", "program": "dft", "energy_above_hull_meV_per_atom": 11, "magnetic_order": "antiferromagnetic"}, "notes_on_the_results": {"notes": ["In the calculated order, spins are opposed in 2/3 of the Mn–Mn pairs at 7.88 Å and in 2/3 at 8.27 Å. The real crystal's pattern can be another.", "It isn't an altermagnet, since a translation takes one spin's atoms to the other's, which makes the two spins' bands the same at every k-point. None of the orders that were searched is one.", "The remaining notes are on the crystal's structure and ground state.", "The crystal's relaxation began in space group C2/m with 12 atoms in the primitive cell, and ended within 0.03 Å of the higher symmetry of space group R-3m.", "The spins lie 7.9 Å or more apart and hardly couple, so they would be paramagnetic at all but the lowest temperatures."]}}